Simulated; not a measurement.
{"formula": "ScPtSb", "space_group": "F-43m", "property": "electronic permittivity and Born charges", "method": {"name": "HSE06 perturbation theory, with the ions held, on the structure from r²SCAN", "program": "dft", "known_error": "In our tests of HSE06 on 19 crystals without moments, the electronic permittivity was typically 2% from the measured one, and at worst 35% too low."}, "notes": ["The indices and the reflectance, at normal incidence, hold well below the gap and above the vibrations, and the polarisability is by Clausius and Mossotti's relation.", "The structure's stability wasn't tested in HSE06.", "The values leave out spin–orbit coupling.", "The remaining notes are on the crystal's structure and ground state.", "With spin–orbit coupling a gap in r²SCAN is usually too narrow, so it needn't be nearer the real one than the gap without."], "caution": "Some of these results are doubtful; see the notes after them.", "values": {"electronic_permittivity": 14.7, "refractive_index": 3.83, "principal_refractive_indices": [3.834, 3.834, 3.834], "birefringence": 0.0, "reflectance_below_the_gap": 0.344, "electronic_polarisability_Å3_per_formula_unit": 12.5, "electronic_permittivity_tensor": [[14.7, 0, 0], [0, 14.7, 0], [0, 0, 14.7]], "born_charges_e": [{"site": "Sc", "mean": 2.02}, {"site": "Pt", "mean": -2.79}, {"site": "Sb", "mean": 0.78}]}, "structure": {"cell": {"a": 6.352}, "sites": [["Sc", "4a", 0, 0, 0], ["Pt", "4c", 0.25, 0.25, 0.25], ["Sb", "4b", 0.5, 0.5, 0.5]], "relaxed_in": "r²SCAN", "starting_structure": "a calculated one from the Materials Project"}, "ground_state": {"method": "r²SCAN", "program": "dft", "energy_above_hull_meV_per_atom": 0, "magnetic_order": "none"}, "notes_on_the_results": {"notes": ["Where the gap without exact exchange is narrow or closed, as it is here, HSE06's electronic permittivity can be far off.", "The remaining notes are on the crystal's structure and ground state.", "Without spin–orbit coupling, a narrow gap in r²SCAN of a compound of Sb, Te, Hg or Tl can be too wide as well as too narrow."]}, "run_times": {"this_property": ["HSE06 single point (3 atoms, 5×5×5 k-mesh): 8 s on 16 vCPUs (AMD EPYC).", "HSE06 DFPT permittivity and Born charges with their ground state (3 atoms, 5×5×5 k-mesh, 6×6×6 k-mesh for the field's response in a reduced basis, 3×3×3 k-mesh for the exact exchange in that response): 95 s on 16 vCPUs (AMD EPYC).", "Together these used 27 vCPU-minutes."]}}